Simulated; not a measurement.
{"formula": "MnFe6Ge6", "space_group": "P6/mmm", "property": "shifts of the vibrations at Γ with pressure", "method": {"name": "harmonic modes at Γ, from force constants by displacements in r²SCAN, in cells with 2% less and more volume, with the shape and atoms relaxed, in the same magnetic order", "program": "The DFT code, with our own scripts for the modes and their slopes", "known_error": "In our only test on a metal, Sb, the slope was nearly twice the measured one, while in 14 insulators without moments, half of 62 measured slopes, all under 10 cm⁻¹ per GPa, were met within 0.4."}, "notes": ["A Grüneisen parameter is −d ln ν/d ln V, and a slope is that times the frequency over the bulk modulus, both at zero pressure and 0 K.", "In our tests, two codes' Grüneisen parameters differed by up to 0.15 for lines above 170 cm⁻¹, and mostly by up to 0.4 for those from 90 to 150, and none under 90 was compared. For a line near 90 cm⁻¹ that pressure softens fast, they were −5.9 and −4.4.", "In our tests on 20 non-magnetic metals in r²SCAN, 1.5 times the k-points along each axis changed the highest line's Grüneisen parameter by 3% or less in 18, and by 10 and 14% in the other two.", "The k-points can move a metal's low modes far: in our tests a denser mesh raised one by half in one metal, and made a large imaginary one real in another.", "The remaining notes are on the crystal's structure and ground state.", "r²SCAN puts the magnetic metals Cr, Fe and Co too low in energy beside many of their compounds, so one that has been made can seem unstable, most of all where that element is among its competing phases.", "r²SCAN can give a metal moments that are too large, or that the real one lacks, and can choose the wrong order."], "caution": "Some of these results are doubtful; see the notes after them.", "values": {"highest_mode_slope_cm-1_per_GPa": 6.4, "highest_mode_gruneisen_parameter": 2.39, "least_gruneisen_parameter_of_modes_from_50_cm-1": 0.77, "modes": [{"frequency_cm-1": 66, "symmetry": "A2u", "allowed_in": "infrared", "gruneisen_parameter": 4.7, "slope_cm-1_per_GPa": 2.5, "kinetic_energy_and_motion": "Mn 62%, Ge 28%"}, {"frequency_cm-1": 76, "symmetry": "E1u", "allowed_in": "infrared", "gruneisen_parameter": 3.1, "slope_cm-1_per_GPa": 1.9, "kinetic_energy_and_motion": "Mn 59%, Ge 37%"}, {"frequency_cm-1": 105, "symmetry": "E1g", "allowed_in": "Raman", "gruneisen_parameter": 1.5, "slope_cm-1_per_GPa": 1.3, "kinetic_energy_and_motion": "Fe 64%, Ge 36%"}, {"frequency_cm-1": 129, "symmetry": "E2g", "allowed_in": "Raman", "gruneisen_parameter": 1.4, "slope_cm-1_per_GPa": 1.4, "kinetic_energy_and_motion": "Ge 81%, Fe 19%; stretches Ge–Ge"}, {"frequency_cm-1": 131, "symmetry": "E1u", "allowed_in": "infrared", "gruneisen_parameter": 2.2, "slope_cm-1_per_GPa": 2.3, "kinetic_energy_and_motion": "Ge 75%"}, {"frequency_cm-1": 149, "symmetry": "E1u", "allowed_in": "infrared", "gruneisen_parameter": 1.4, "slope_cm-1_per_GPa": 1.6, "kinetic_energy_and_motion": "Ge 68%, Mn 24%"}, {"frequency_cm-1": 162, "symmetry": "A2u", "allowed_in": "infrared", "gruneisen_parameter": 1.6, "slope_cm-1_per_GPa": 2.1, "kinetic_energy_and_motion": "Ge 67%, Mn 31%"}, {"frequency_cm-1": 168, "symmetry": "E2g", "allowed_in": "Raman", "gruneisen_parameter": 1.8, "slope_cm-1_per_GPa": 2.4, "kinetic_energy_and_motion": "Ge 100%; stretches Ge–Ge"}, {"frequency_cm-1": 173, "symmetry": "E1g", "allowed_in": "Raman", "gruneisen_parameter": 2.01, "slope_cm-1_per_GPa": 2.8, "kinetic_energy_and_motion": "Fe 51%, Ge 49%"}, {"frequency_cm-1": 188, "symmetry": "E1u", "allowed_in": "infrared", "gruneisen_parameter": 1.88, "slope_cm-1_per_GPa": 2.8, "kinetic_energy_and_motion": "Ge 55%, Fe 44%; stretches Fe–Ge"}, {"frequency_cm-1": 189, "symmetry": "A1g", "allowed_in": "Raman", "gruneisen_parameter": 2.24, "slope_cm-1_per_GPa": 3.4, "kinetic_energy_and_motion": "Ge 96%; stretches Ge–Ge"}, {"frequency_cm-1": 191, "symmetry": "B2g", "allowed_in": "neither Raman nor infrared", "gruneisen_parameter": 0.77, "slope_cm-1_per_GPa": 1.2, "kinetic_energy_and_motion": "Fe 100%"}, {"frequency_cm-1": 205, "symmetry": "B1u", "allowed_in": "neither Raman nor infrared", "gruneisen_parameter": 0.82, "slope_cm-1_per_GPa": 1.4, "kinetic_energy_and_motion": "Fe 100%"}, {"frequency_cm-1": 208, "symmetry": "B1g", "allowed_in": "neither Raman nor infrared", "gruneisen_parameter": 1.48, "slope_cm-1_per_GPa": 2.5, "kinetic_energy_and_motion": "Ge 85%, Fe 15%"}, {"frequency_cm-1": 217, "symmetry": "E2u", "allowed_in": "neither Raman nor infrared", "gruneisen_parameter": 1.58, "slope_cm-1_per_GPa": 2.8, "kinetic_energy_and_motion": "Fe 100%; stretches Fe–Ge"}, {"frequency_cm-1": 223, "symmetry": "B1g", "allowed_in": "neither Raman nor infrared", "gruneisen_parameter": 2.03, "slope_cm-1_per_GPa": 3.6, "kinetic_energy_and_motion": "Ge 95%; stretches Fe–Ge"}, {"frequency_cm-1": 236, "symmetry": "A2u", "allowed_in": "infrared", "gruneisen_parameter": 1.79, "slope_cm-1_per_GPa": 3.4, "kinetic_energy_and_motion": "Ge 99%; stretches Fe–Ge"}, {"frequency_cm-1": 242, "symmetry": "A1g", "allowed_in": "Raman", "gruneisen_parameter": 1.92, "slope_cm-1_per_GPa": 3.7, "kinetic_energy_and_motion": "Fe 96%; stretches Fe–Ge"}, {"frequency_cm-1": 254, "symmetry": "E1g", "allowed_in": "Raman", "gruneisen_parameter": 2.1, "slope_cm-1_per_GPa": 4.3, "kinetic_energy_and_motion": "Fe 85%, Ge 15%; stretches Fe–Ge"}, {"frequency_cm-1": 270, "symmetry": "E1u", "allowed_in": "infrared", "gruneisen_parameter": 1.98, "slope_cm-1_per_GPa": 4.3, "kinetic_energy_and_motion": "Fe 88%; stretches Fe–Ge"}, {"frequency_cm-1": 271, "symmetry": "E2g", "allowed_in": "Raman", "gruneisen_parameter": 1.5, "slope_cm-1_per_GPa": 3.3, "kinetic_energy_and_motion": "Fe 81%, Ge 19%; stretches Fe–Ge"}, {"frequency_cm-1": 301, "symmetry": "B2u", "allowed_in": "neither Raman nor infrared", "gruneisen_parameter": 2.35, "slope_cm-1_per_GPa": 5.7, "kinetic_energy_and_motion": "Fe 100%"}, {"frequency_cm-1": 316, "symmetry": "A2u", "allowed_in": "infrared", "gruneisen_parameter": 1.82, "slope_cm-1_per_GPa": 4.7, "kinetic_energy_and_motion": "Ge 54%, Fe 46%; stretches Fe–Ge"}, {"frequency_cm-1": 333, "symmetry": "B1g", "allowed_in": "neither Raman nor infrared", "gruneisen_parameter": 2.39, "slope_cm-1_per_GPa": 6.4, "kinetic_energy_and_motion": "Fe 80%, Ge 20%; stretches Fe–Ge"}], "bulk_modulus_GPa": 124, "percent_change_of_axes_for_1_percent_of_volume": {"a": 0.33, "c": 0.35}}, "structure": {"cell": {"a": 5.012, "c": 8.121}, "sites": [["Mn", "1a", 0, 0, 0], ["Fe", "6i", 0.5, 0, 0.2484], ["Ge", "2c", "1/3", "2/3", 0], ["Ge", "2d", "1/3", "2/3", 0.5], ["Ge", "2e", 0, 0, 0.3383]], "relaxed_in": "r²SCAN", "starting_structure": "a calculated one, made by putting other elements into a structure from the Materials Project or the Crystallography Open Database and relaxing it with the learned potential PET-OMat"}, "ground_state": {"method": "r²SCAN", "program": "dft", "energy_above_hull_meV_per_atom": 37, "magnetic_order": "ferromagnetic"}, "notes_on_the_results": {"notes": ["If it's really a metal, free electrons largely hide the infrared lines.", "A separate calculation of its harmonic spectrum, by frozen waves, found no imaginary mode at its own wavevectors."]}, "run_times": {"this_property": ["r²SCAN relaxation in a fixed cell, 5 runs (13 atoms, 600 k-points, spin-polarised): from 18 s (1 step) to 33 s (3 steps) on 16 vCPUs (AMD EPYC), summing to 2.1 min.", "r²SCAN finite-difference Γ-point phonons with their ground state, 3 runs (13 atoms, 600 k-points, spin-polarised): 8.3 to 29 min each on 16 vCPUs, summing to 58 min.", "Together these used 16 vCPU-hours."]}}